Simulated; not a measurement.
{"formula": "Fr2Rb2OAt2", "space_group": "I4/mmm", "property": "spin–orbit splittings at the band edges", "method": {"name": "r²SCAN with spin–orbit coupling", "program": "dft", "known_error": "In our tests on 11 semiconductors with no atom heavier than tellurium, r²SCAN's split-off energies were typically 5% under the measured ones (in Carrier and Wei, arXiv:cond-mat/0403409), while its gaps are usually too narrow, and its spin splittings have had only one test against measurement (Sakano et al., arXiv:1205.3005)."}, "notes": ["The bands, and so the gap, were made self-consistent with spin–orbit coupling, with no atom moved.", "The crystal has an inversion, which with time reversal keeps every level twofold, so no band's spins are split.", "The remaining notes are on the crystal's structure and ground state.", "Nearly all the compounds of At and Fr from which the hull is built are copies of like elements' compounds, so a missing competing phase is likelier than usual.", "Spin–orbit coupling, left out unless a result names it, is strong in At. In our r²SCAN tests it raised four astatides' formation energies by 0.2 eV per At atom, lowered KAtF₄'s by as much, and narrowed the astatides' gaps by up to 0.9 eV."], "caution": "The crystal's structure or ground state is in some doubt; see the notes after the results.", "structure": {"cell": {"a": 5.717, "c": 19.186}, "sites": [["Fr", "4e", 0, 0, 0.1469], ["Rb", "4c", 0, 0.5, 0], ["O", "2a", 0, 0, 0], ["At", "4e", 0, 0, 0.3649]], "relaxed_in": "r²SCAN+rVV10", "starting_structure": "a guess, made by putting other elements into another crystal's structure, with its cell estimated from like compounds, by learned potentials and a fit to DFT's volumes"}, "values": {"r²SCAN_gap_without_the_coupling_eV": 1.13, "r²SCAN_gap_with_the_coupling_eV": 1.12, "valence_top_at": "Γ", "conduction_bottom_at": "Γ", "valence_spin_splitting_meV": 0, "valence_spin_splitting_coefficient_α_eV_Å": 0, "conduction_spin_splitting_meV": 0, "conduction_spin_splitting_coefficient_α_eV_Å": 0}, "ground_state": {"method": "r²SCAN+rVV10", "program": "dft", "energy_above_hull_meV_per_atom": 12, "magnetic_order": "none"}, "notes_on_the_results": {"notes": ["Without the coupling, the valence edge at Γ has three levels within 98 meV. With it, the second pair of levels there lies 6.9 meV lower than the first, and the third 95 meV lower. The closest fit to one threefold level has a split-off energy of 9.2 meV. That doesn't count as a value, since the fit misses one of the levels by 4.4 meV.", "Without the coupling, the conduction edge isn't a threefold level that lies clear of the other bands, so it gets no split-off energy.", "The remaining notes are on the crystal's structure and ground state.", "At its size, the gap in r²SCAN+rVV10 is typically 20 to 40% too narrow, by our tests, and can be under half the real one."]}, "run_times": {"this_property": ["r²SCAN single point, 2 runs (7 atoms): 10 s (32 k-points) and 21 s (147 k-points) on 4 vCPUs (Intel Xeon).", "r²SCAN single point with band energies, 4 runs (7 atoms, 32 k-points): from 10 s (bands at 4 k-points) to 20 s (bands at 39 k-points) on 4 vCPUs (Intel Xeon), summing to 57 s.", "r²SCAN+SOC single point with band energies (7 atoms, 32 k-points, with a search for the band edges over many further k-points): 2.0 min on 16 vCPUs (Intel Xeon).", "Together these used 39 vCPU-minutes."]}}